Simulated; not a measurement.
{"material": "amorphous SiO₂/largely crystalline HfO₂ with an oxide layer of Tc, at 10.9×10¹⁴ cations/cm²", "family": "thinner and thicker dipole layers between amorphous silica and largely crystalline hafnia", "design": {"dopant": "Tc", "codopant": null, "share": 50, "cations": 12}, "added_cations_1e14_per_cm2": {"Tc": 10.88}, "method": "Learned potentials made this structure. NEP89 quenched the two films, and PET-MAD relaxed them, and then, with every mass set to 25 u, melted the middle of the stack at 5000 K, held it at 3200 K for 4.5 ps, cooled it to 1400 K in 9 ps and then to 100 K, and relaxed it. r²SCAN at 500 eV (PAW, Γ point, dipole correction) then relaxed it for up to 12 steps, towards 0.12 eV/Å. Atoms tagged 0 stayed where the potentials put them, and those tagged 2 moved as one body. The undoped stacks' and crystalline oxides' values were calculated beforehand in the DFT code, with the same PAW files. A threshold shift is the vacuum step of a blank, which is the same stack with a layer of HfO₂, less this stack's. In trials with Tc alone, at eight cations a cell, no chain of bonds joined the silica to the hafnia in 8 of 11 cells. The shift of such a cell is that of two separate faces with the oxide between them, and not of a bonded gate stack. The blank's layer has as many cations as this one. What HSE06 adds to the blank is taken from a blank with eight. No cell was tested for whether bonds still join the silica to the hafnia.", "check_against_measurements": "At this dose the method failed its check. With La, Al and Y, mean shifts from the blank were 0.37 V off, where predicting no shift gives 0.29, though the three came out in the measured order. From the stack with no layer, which wasn't the check's zero, they were 0.20 V off. The measured values were interpolated or scaled from other doses, and the other elements and quantities are unchecked at this one. No measured shift was compared for Tc.", "limits": "There is no silicon channel, gate metal or fixed charge, and the layer was put at the interface by hand. The potentials have no explicit long-range electrostatics. PET-MAD's energies favour large dipoles more than r²SCAN's do, so it probably exaggerates differences between layers. The slab's free faces can set its gap. The melt's height is fixed by an assumed volume for each oxide, which the added thickness mostly repeats.", "note": "This is one small glass. Its step scatters from glass to glass by 0.6 to 1.2 V, depending on the layer, so only the mean of many is a prediction. A state's shares are as the DFT code divides it among the atoms, and another division would give other shares.", "zero_of_the_shifts": "The blank only adds HfO₂ to HfO₂, which should shift nothing, yet its vacuum step lies 0.41 ± 0.05 V from that of the stack with no layer, for an unknown cause. So the zero of these shifts is unsure by about that much, and those from the blank were mostly more negative than the measured ones.", "r2SCAN": {"vacuum_step_hafnia_less_silica_eV": -0.732, "slab_gap_eV": 0.233, "highest_filled_state_shares": {"O": 0.39, "Si": 0.0, "Hf": 0.04, "Tc": 0.57}, "lowest_empty_state_shares": {"O": 0.48, "Si": 0.0, "Hf": 0.03, "Tc": 0.49}, "threshold_shift_V": -0.925, "largest_force_left_eV_per_angstrom": 0.429, "dopants": {"Tc": {"effective_coordination_number": 3.8, "oxygen_bond_angstrom": 1.717, "share_of_its_oxygens_on_Si": 0.04, "share_of_its_oxygens_on_Hf": 0.3}}, "Si_O_Si_bridges": 46, "oxygens_on_one_Si": 4, "O_O_bonds": 1}, "structure_from_the_learned_potentials": {"cell_angstrom": [10.5, 10.5, 35.0], "elements": "O O O O O O O O Si O Si O O O Si O Si O O Si O Si O O Si Si Si O O O Si O O O Si O Si O O O Si O O O O O O O O Si Si Si Si O Si O O O O Si O O Si O Si O Si O O O Si Si Hf O O Hf Hf O O O O Hf O O O O O Hf O Hf O O O O Hf O O Hf O Hf O Hf O O O O O O Hf O O O O Hf Hf Hf O Hf O O Hf O O O Hf O Hf O O O Hf Hf O O Hf O Hf O O O Hf O Hf O O O Tc O O O Tc O O O O Tc O O O O O O Tc O O O O O Tc O O O Tc O O O O O O O O O O Tc Tc O Tc O O O O Tc Tc O Tc O O O", "tags": "001010101101101100101000000111100101010101101000101000101111001110101011212122221212212111121121211212122211222212112122112122122122112111121211111111111111111111111111111111111111111111111111111111", "positions_angstrom": [[5.346, 7.885, 5.382], [6.791, 5.822, 5.783], [6.691, 8.634, 9.352], [0.037, 2.566, 6.598], [6.386, 6.389, 11.95], [3.437, 4.273, 8.017], [8.752, 5.385, 12.037], [1.665, 0.792, 5.63], [3.778, 8.843, 11.253], [6.853, 1.848, 10.386], [1.586, 2.216, 6.392], [7.289, 4.954, 9.864], [0.408, 9.089, 10.612], [2.336, 8.826, 7.129], [7.317, 10.168, 9.205], [1.658, 3.371, 9.755], [7.77, 0.373, 6.231], [4.191, 5.452, 5.759], [6.769, 3.698, 12.168], [1.474, 7.513, 7.605], [4.917, 1.849, 12.261], [8.383, 5.905, 6.052], [7.542, 0.557, 7.826], [5.347, 9.317, 7.579], [9.937, 8.491, 5.842], [5.214, 8.133, 8.693], [2.143, 9.734, 5.768], [0.268, 3.754, 11.863], [4.931, 8.553, 12.31], [4.116, 8.178, 9.81], [9.985, 10.368, 10.911], [5.153, 6.782, 7.778], [8.458, 3.424, 7.918], [2.351, 2.078, 11.911], [2.932, 2.97, 8.832], [3.517, 10.411, 11.064], [5.375, 6.476, 6.181], [7.435, 8.818, 12.776], [8.534, 5.994, 7.678], [2.465, 8.034, 11.677], [9.028, 3.075, 6.42], [7.285, 1.093, 12.943], [9.862, 4.916, 9.674], [8.937, 9.77, 5.932], [0.513, 6.459, 11.448], [9.098, 7.178, 5.306], [3.725, 9.862, 5.327], [1.899, 6.135, 6.825], [8.749, 10.175, 9.913], [8.52, 4.809, 8.788], [6.221, 7.753, 12.821], [2.922, 4.879, 6.586], [5.168, 9.394, 5.95], [10.449, 7.977, 7.297], [8.114, 10.225, 13.237], [0.84, 8.941, 5.063], [6.255, 0.508, 10.173], [0.19, 1.306, 10.652], [9.519, 10.334, 12.462], [1.075, 2.604, 11.064], [6.382, 10.398, 5.517], [2.355, 1.893, 7.779], [1.215, 7.701, 10.707], [3.986, 2.245, 9.82], [6.48, 2.117, 11.981], [8.192, 1.866, 5.723], [3.714, 1.499, 11.257], [2.261, 3.598, 5.794], [1.609, 7.26, 9.193], [8.988, 4.465, 5.568], [10.141, 5.126, 11.262], [7.26, 5.098, 11.497], [3.957, 2.414, 29.511], [6.717, 4.517, 15.684], [2.668, 4.167, 29.881], [5.72, 7.852, 24.373], [1.292, 4.165, 28.412], [0.17, 9.416, 28.115], [7.949, 5.909, 27.921], [7.944, 9.41, 27.92], [0.753, 9.179, 16.581], [3.954, 9.414, 29.512], [2.193, 0.2, 23.912], [5.423, 5.914, 28.114], [5.108, 7.664, 29.933], [6.736, 4.08, 26.219], [2.696, 9.414, 27.929], [5.528, 3.971, 24.373], [1.532, 4.161, 26.321], [0.2, 4.139, 24.738], [4.114, 7.43, 25.57], [7.914, 7.662, 29.873], [6.854, 0.685, 26.322], [10.193, 7.386, 22.74], [1.291, 7.666, 28.413], [6.352, 5.863, 24.503], [2.663, 0.664, 29.883], [2.877, 9.464, 25.61], [9.295, 4.245, 26.161], [3.96, 5.914, 29.509], [4.155, 2.486, 21.314], [6.543, 4.165, 28.406], [7.053, 9.466, 24.377], [10.354, 7.666, 29.937], [5.11, 4.164, 29.934], [2.666, 7.667, 29.885], [1.531, 0.675, 26.246], [1.521, 2.64, 24.313], [9.202, 9.414, 29.504], [2.699, 5.918, 27.928], [0.172, 2.416, 28.115], [5.418, 9.416, 28.116], [4.456, 9.526, 24.212], [9.204, 2.415, 29.505], [5.68, 0.619, 24.703], [0.27, 0.886, 24.514], [5.106, 0.665, 29.936], [2.927, 2.351, 25.78], [7.912, 0.666, 29.869], [10.352, 0.665, 29.933], [7.959, 5.83, 25.842], [6.905, 7.685, 26.228], [7.915, 4.167, 29.882], [5.588, 0.523, 22.427], [6.535, 0.666, 28.404], [7.946, 2.423, 27.921], [8.424, 9.318, 25.85], [0.175, 5.917, 28.12], [10.357, 4.163, 29.935], [1.983, 8.319, 23.918], [1.289, 0.665, 28.411], [9.204, 5.913, 29.507], [4.926, 7.798, 19.84], [8.579, 10.243, 17.742], [6.538, 7.666, 28.403], [4.025, 4.735, 23.022], [2.749, 5.972, 25.87], [4.243, 2.127, 24.057], [9.528, 2.522, 24.288], [2.698, 2.412, 27.93], [3.455, 0.813, 22.482], [5.42, 2.416, 28.116], [8.169, 2.417, 25.84], [2.021, 4.259, 21.111], [8.598, 7.807, 16.531], [2.144, 1.356, 15.037], [0.378, 7.667, 24.22], [6.118, 3.508, 18.191], [6.29, 9.275, 16.65], [1.254, 5.869, 24.392], [4.514, 6.712, 15.361], [1.59, 7.714, 26.291], [3.916, 5.302, 14.665], [4.621, 2.562, 15.918], [4.69, 7.4, 22.592], [0.102, 1.404, 21.093], [7.394, 1.937, 16.329], [7.556, 9.493, 20.999], [10.191, 9.387, 24.629], [2.58, 8.013, 18.26], [10.198, 0.648, 19.66], [0.72, 6.251, 16.899], [6.67, 0.417, 20.927], [9.365, 7.334, 25.521], [7.745, 1.722, 20.869], [4.472, 10.447, 14.705], [1.861, 1.363, 21.311], [8.933, 5.221, 23.818], [10.497, 4.556, 17.126], [7.281, 7.221, 22.545], [5.715, 0.4, 19.541], [8.382, 10.146, 14.834], [3.672, 4.17, 21.379], [6.779, 2.361, 24.338], [4.931, 6.398, 16.956], [3.41, 0.279, 17.225], [10.463, 8.098, 18.974], [3.436, 9.622, 21.352], [3.267, 7.842, 15.359], [6.618, 4.396, 22.364], [2.492, 6.982, 20.914], [9.308, 0.684, 25.985], [10.063, 0.522, 22.522], [7.956, 9.368, 16.46], [1.005, 7.922, 17.67], [3.988, 4.23, 25.674], [3.869, 7.919, 21.124], [4.108, 0.645, 26.086], [10.118, 3.908, 15.627], [5.972, 7.329, 14.379], [9.101, 4.624, 18.06], [6.251, 3.153, 16.555], [3.629, 0.994, 15.72], [10.127, 3.015, 21.115], [7.87, 5.612, 22.4], [8.71, 5.502, 20.975], [1.124, 3.563, 17.894], [4.496, 5.054, 20.216]]}, "structure_after_r2SCAN": {"cell_angstrom": [10.5, 10.5, 35.0], "elements": "O O O O O O O O Si O Si O O O Si O Si O O Si O Si O O Si Si Si O O O Si O O O Si O Si O O O Si O O O O O O O O Si Si Si Si O Si O O O O Si O O Si O Si O Si O O O Si Si Hf O O Hf Hf O O O O Hf O O O O O Hf O Hf O O O O Hf O O Hf O Hf O Hf O O O O O O Hf O O O O Hf Hf Hf O Hf O O Hf O O O Hf O Hf O O O Hf Hf O O Hf O Hf O O O Hf O Hf O O O Tc O O O Tc O O O O Tc O O O O O O Tc O O O O O Tc O O O Tc O O O O O O O O O O Tc Tc O Tc O O O O Tc Tc O Tc O O O", "tags": "001010101101101100101000000111100101010101101000101000101111001110101011212122221212212111121121211212122211222212112122112122122122112111121211111111111111111111111111111111111111111111111111111111", "positions_angstrom": [[5.346, 7.885, 5.382], [6.791, 5.822, 5.783], [6.698, 8.626, 9.343], [0.037, 2.566, 6.598], [6.406, 6.418, 11.93], [3.437, 4.273, 8.017], [8.752, 5.372, 12.038], [1.665, 0.792, 5.63], [3.781, 8.848, 11.256], [6.855, 1.838, 10.388], [1.586, 2.216, 6.392], [7.289, 4.958, 9.86], [0.437, 9.105, 10.606], [2.336, 8.826, 7.129], [7.328, 10.158, 9.198], [1.662, 3.381, 9.749], [7.77, 0.373, 6.231], [4.191, 5.452, 5.759], [6.754, 3.709, 12.151], [1.474, 7.513, 7.605], [4.913, 1.849, 12.258], [8.383, 5.905, 6.052], [7.542, 0.557, 7.826], [5.347, 9.317, 7.579], [9.937, 8.491, 5.842], [5.214, 8.133, 8.693], [2.143, 9.734, 5.768], [0.275, 3.76, 11.854], [4.946, 8.58, 12.308], [4.125, 8.187, 9.812], [10.001, 10.379, 10.886], [5.153, 6.782, 7.778], [8.458, 3.424, 7.918], [2.344, 2.076, 11.902], [2.932, 2.97, 8.832], [3.512, 10.412, 11.064], [5.375, 6.476, 6.181], [7.456, 8.839, 12.778], [8.534, 5.994, 7.678], [2.479, 8.019, 11.674], [9.028, 3.075, 6.42], [7.284, 1.1, 12.938], [9.859, 4.911, 9.674], [8.937, 9.77, 5.932], [0.498, 6.473, 11.435], [9.098, 7.178, 5.306], [3.725, 9.862, 5.327], [1.899, 6.135, 6.825], [8.763, 10.166, 9.895], [8.52, 4.809, 8.788], [6.241, 7.778, 12.805], [2.922, 4.879, 6.586], [5.168, 9.394, 5.95], [10.449, 7.977, 7.297], [8.142, 10.25, 13.225], [0.84, 8.941, 5.063], [6.271, 0.497, 10.172], [0.19, 1.32, 10.611], [9.534, 10.361, 12.433], [1.075, 2.609, 11.052], [6.382, 10.398, 5.517], [2.355, 1.893, 7.779], [1.224, 7.707, 10.705], [3.983, 2.243, 9.818], [6.474, 2.124, 11.983], [8.192, 1.866, 5.723], [3.71, 1.5, 11.254], [2.261, 3.598, 5.794], [1.615, 7.264, 9.191], [8.988, 4.465, 5.568], [10.142, 5.128, 11.261], [7.261, 5.107, 11.491], [4.549, 2.699, 29.088], [6.802, 4.616, 15.558], [3.26, 4.452, 29.458], [6.328, 8.152, 23.945], [1.884, 4.451, 27.988], [0.762, 9.702, 27.691], [8.541, 6.194, 27.497], [8.536, 9.696, 27.496], [0.562, 9.272, 16.26], [4.546, 9.699, 29.088], [2.8, 0.558, 23.436], [6.015, 6.2, 27.69], [5.7, 7.949, 29.509], [7.317, 4.37, 25.812], [3.288, 9.7, 27.505], [6.108, 4.284, 24.026], [2.079, 4.441, 25.88], [0.783, 4.445, 24.266], [4.742, 7.651, 25.149], [8.506, 7.948, 29.449], [7.424, 0.98, 25.906], [10.762, 7.71, 22.178], [1.883, 7.952, 27.989], [6.964, 6.152, 24.09], [3.255, 0.95, 29.459], [3.414, 9.679, 25.122], [9.87, 4.551, 25.701], [4.552, 6.199, 29.086], [4.739, 3.056, 20.914], [7.135, 4.451, 27.983], [7.639, 9.789, 23.944], [10.946, 7.952, 29.513], [5.702, 4.45, 29.51], [3.258, 7.952, 29.461], [2.093, 0.971, 25.803], [2.109, 2.951, 23.834], [9.794, 9.699, 29.08], [3.292, 6.203, 27.504], [0.764, 2.702, 27.692], [6.01, 9.702, 27.693], [5.072, 9.775, 23.886], [9.796, 2.7, 29.081], [6.218, 0.919, 24.315], [0.852, 1.155, 24.105], [5.698, 0.951, 29.512], [3.483, 2.664, 25.351], [8.504, 0.952, 29.445], [10.945, 0.95, 29.509], [8.56, 6.137, 25.421], [7.479, 7.996, 25.808], [8.507, 4.453, 29.458], [6.074, 0.91, 22.022], [7.128, 0.951, 27.98], [8.538, 2.708, 27.497], [9.012, 9.605, 25.407], [0.767, 6.202, 27.696], [10.949, 4.449, 29.511], [2.62, 8.563, 23.581], [1.881, 0.951, 27.987], [9.796, 6.198, 29.083], [5.385, 8.401, 19.353], [8.669, 10.278, 17.717], [7.13, 7.951, 27.979], [4.547, 5.212, 22.744], [3.299, 6.292, 25.398], [4.808, 2.497, 23.63], [10.115, 2.781, 23.89], [3.29, 2.697, 27.506], [3.943, 1.365, 22.056], [6.012, 2.702, 27.692], [8.754, 2.701, 25.415], [2.629, 4.845, 20.747], [8.455, 7.827, 16.523], [2.15, 2.024, 15.09], [0.885, 7.925, 23.68], [6.519, 3.867, 18.183], [6.301, 9.522, 16.589], [1.876, 6.129, 23.906], [4.508, 6.692, 15.29], [2.176, 7.976, 25.908], [4.016, 5.234, 14.609], [4.759, 2.715, 16.211], [5.245, 7.858, 22.087], [0.63, 2.015, 20.76], [7.6, 2.118, 16.359], [8.036, 9.927, 20.608], [10.764, 9.688, 24.194], [2.661, 8.513, 17.864], [10.584, 1.563, 19.244], [0.964, 6.42, 16.78], [7.226, 0.892, 20.594], [9.898, 7.635, 25.066], [8.368, 2.139, 20.752], [4.17, 10.718, 14.896], [2.398, 1.924, 20.811], [9.489, 5.522, 23.341], [10.936, 4.64, 16.767], [7.792, 7.541, 22.163], [6.347, 1.047, 19.164], [8.446, 10.187, 14.817], [4.268, 4.738, 21.069], [7.342, 2.659, 23.936], [4.843, 6.458, 16.915], [3.0, 0.706, 17.333], [10.616, 8.318, 18.793], [3.954, 10.15, 20.93], [3.229, 7.775, 15.15], [7.072, 4.708, 21.97], [2.995, 7.555, 20.435], [9.884, 0.97, 25.584], [10.687, 0.884, 22.021], [7.976, 9.443, 16.445], [1.077, 8.167, 17.432], [4.564, 4.506, 25.311], [4.385, 8.456, 20.687], [4.663, 0.99, 25.645], [10.689, 4.171, 15.179], [5.982, 7.343, 14.363], [9.518, 4.382, 17.641], [6.465, 3.332, 16.599], [3.481, 1.388, 15.879], [10.706, 3.596, 21.172], [8.352, 5.913, 21.982], [9.13, 5.787, 20.522], [1.687, 3.721, 17.438], [5.111, 5.703, 19.986]]}, "run_times": ["melt and quench of 2 cells with the learned potential PET-MAD, 64 runs (198 atoms): 2,517 to 8,341 s each on 4 vCPUs (AMD EPYC, Intel Xeon).", "r²SCAN relaxation, 91 runs (198 atoms): 390 to 1,770 s each on 16 vCPUs (AMD EPYC, Intel Xeon).", "HSE06 single point (198 atoms): 1,706 s on 16 vCPUs (AMD EPYC).", "r²SCAN relaxation, 2 runs (198 atoms): 1,779 to 1,845 s each on 16 vCPUs (AMD EPYC, Intel Xeon)."]}